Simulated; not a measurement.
{"formula": "Fr2RuCl6", "space_group": "Fm-3m", "property": "refractive index and optical absorption", "method": {"name": "r²SCAN+rVV10 by independent particles, moved to HSE06's gap, without excitons, local fields, phonons or spin–orbit coupling", "program": "dft", "known_error": "We have no test on magnets, and in our tests on 54 other crystals with direct gaps over 1.2 eV, it missed the refractive index measured below the gap by 3% on average."}, "notes": ["Spin–orbit coupling, which is left out, may change the gap and this spectrum.", "The onsets share the error of HSE06's gap. In our one test on a magnet of a 4d or 5d metal HSE06's gap was about 2 eV wider than the measured one, and in 44 magnetic insulators of 3d metals it missed by 0.7 eV on average.", "Coordinates of k are in the reciprocal axes of the conventional cell.", "The remaining notes are on the crystal's structure and ground state.", "Nearly all the compounds of Fr from which the hull is built are copies of like elements' compounds, so a missing competing phase is likelier than usual.", "Without a U, the gap in r²SCAN+rVV10 of a compound with moments on an open d shell can be several times too narrow.", "r²SCAN+rVV10 can choose the wrong magnetic order, or give one to a crystal that really has none."], "caution": "Some of these results are doubtful; see the notes after them.", "values": {"refractive_index_at_long_wavelengths": 1.98, "electronic_permittivity": 3.91, "refractive_index_at_589_nm": 1.47, "abbe_number": null, "onset_of_direct_absorption_at_1_per_μm_eV": 1.84, "onset_above_band_gap_eV": 0.02, "onset_of_direct_absorption_at_10_per_μm_eV": 1.85, "direct_absorption_at_589_nm_per_μm": 1.1, "efficiency_of_an_ideal_solar_cell_0.5_μm_thick_by_direct_absorption_percent": 10.3}, "structure": {"cell": {"a": 10.28}, "sites": [["Fr", "8c", 0.25, 0.25, 0.25], ["Ru", "4a", 0, 0, 0], ["Cl", "24e", 0.228, 0, 0]], "relaxed_in": "r²SCAN+rVV10", "starting_structure": "a guess, made by putting other elements into another crystal's structure, with its cell estimated from like compounds, by learned potentials and a fit to DFT's volumes"}, "ground_state": {"method": "r²SCAN+rVV10", "program": "dft", "energy_above_hull_meV_per_atom": 0, "magnetic_order": "ferromagnetic", "kind_of_order_is_decided_in_this_method": false}, "notes_on_the_results": {"notes": ["Every transition is moved up by 1.39 eV, which makes the least direct gap 1.84 eV, as in HSE06. That is also its band gap, to within 0.02 eV.", "The transition across r²SCAN+rVV10's least direct gap, at a point near k = (0.55, 0.28, 0.25), is weak: its Kane energy 2|p|²/m is 0.03 eV, as a mean over polarisations. No transition at that point up to 3.0 eV higher has a mean Kane energy of 1 eV. But absorption is strong just above that gap, so the transition across the least direct gap doesn't describe the edge.", "Up to 9 eV, the mean ε₂, smoothed by 0.1 eV, has 5 peaks, of which the lowest in energy and the most prominent are 3.0 at 1.9 eV, 3.4 at 4.0 eV, 3.4 at 5.4 eV and 4.6 at 7.1 eV.", "Light of 589 nm lies above the direct gap, so the index there is the real part of a complex one, which we haven't tested and which can change fast with the wavelength. The mean index doesn't rise from 656 nm to 486, where it is 2.67 and 1.94, so it has no Abbe number.", "Sunlight (AM1.5G) offers 19.1 mA/cm² above the band gap of 1.82 eV, of which a film 500 nm thick on a mirror, with no reflection at its front, absorbs 7.5. With only the radiative loss of a perfect absorber with that gap, a film's efficiency would be 10.3%. That is as uncertain as the absorption near the edge.", "The shift exceeds the gap that it corrects, so the strength of the absorption near the edge is uncertain. Where that absorption is strong, the index is uncertain too, even at long wavelengths. In a magnet one shift for all transitions is crude, and those within an ion's own shell, which colour many such crystals, are missing. Its magnetic order, with its orbitals, has less symmetry than the given structure, and so adds to any difference between polarisations. Domains, or warmth, would average that part out.", "The order of its spins splits polarisations that the given structure makes alike, so the spread of the onsets is unsure, and the birefringence may owe something to that order.", "The remaining notes are on the crystal's structure and ground state.", "The ground state leaves out spin–orbit coupling, which is strong on Ru, and can change or remove the moments, and with them the order and any gap."]}, "run_times": {"this_property": ["HSE06 single point with band energies (9 atoms, 3×3×3 k-mesh, bands at 6 k-points, spin-polarised): 8.9 min on 16 vCPUs (Intel Xeon).", "r²SCAN+rVV10 single point with independent-particle optics, 2 runs (9 atoms, 5×5×5 k-mesh, spin-polarised): 1.9 min (1 k-point for the optics, 18 empty bands) and 15 min (53 empty bands, k·p interpolation between the k-points) on 4 vCPUs (Intel Xeon).", "Together these used 3.5 vCPU-hours."]}}